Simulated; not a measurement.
{"material": "rutile TiO₂ with 1 Si for Ti in 8 formula units, as a (001) film at +2% biaxial strain", "wanted": "its permittivity, soft modes and gap, as a capacitor's dielectric", "series": ["rutile TiO₂ with 1 M for Ti in 8 formula units, as a (001) film at +2% biaxial strain: M changes", "rutile TiO₂ with 1 Si for Ti in 8 formula units, as a (hkl) film at +2% biaxial strain: the film's plane changes", "rutile TiO₂ with 1 Si for Ti in 8 formula units, as a (001) film under biaxial strain: the strain changes"], "method": "Plane-wave PAW DFT in VASP 6.6.1 (a patched build, r10), at 0 K and without spin, in a neutral periodic cell, Ti₇SiO₁₆. It has a cutoff of 600 eV, mostly the GW potentials, a correction for Pulay stress, and 16 k-points, moved a quarter of a step off Γ. The learned potential PET-MAD searched for distortions from 33 shaken starts, and PBEsol relaxed its lowest 2 minima and went on from the lowest. Each functional relaxed the atoms and the lattice itself, and went on downhill wherever a vibration at Γ was unstable, alone or with a strain, whose stiffness was taken from the learned potential. So only distortions with this cell's period were tried. The film is a bulk cell with no surfaces, which can stretch and shear out of its plane. Its strain is counted from the stress-free cell's lattice in the same functional, with the shear that its dopants' order gives it, and is positive in tension. Force constants are by central differences: along all 69 directions in PBEsol, and along the soft and polar ones (10 in r²SCAN+rVV10 and 15 in the LDA) in the others, with PBEsol's between the rest. Optical permittivities and Born charges are by perturbation theory, which VASP doesn't have for meta-GGAs. So each permittivity that is labelled r²SCAN+rVV10 has that functional's structure and forces, but PBEsol's optical part and Born charges on that structure. For fields of 1 MV/cm, the atoms are relaxed at fixed strain under the field's forces on their zero-field Born charges, with the symmetry that the field leaves. Gaps are on a finer mesh through Γ. A hybrid's is for the r²SCAN+rVV10 structure, as PBEsol's gap there plus the hybrid's change from it on a coarse mesh. The dielectric-dependent hybrid is PBE0 with its share of exact exchange set to 1 over PBEsol's mean optical permittivity there.", "definitions": "Permittivities are relative and at fixed strain, for one domain with classical ions at 0 K, and have no part from moving walls, hopping defects or carriers. a, b and c are the conventional axes of the ideal rutile structure, as this cell deforms them. Where it shears them, values along a, b and c are along the three perpendicular directions that lie nearest to them. A mean is a third of the trace. A numerical range is for every force constant being 0.1 eV/Å² stiffer or softer, and a permittivity is given as over a value where a direction that carries a dipole is too flat to resolve. The permittivity between two fields is the change in electric displacement over the change in field, each applied to the relaxed cell. An axis's soft mode is the lowest transverse vibration that gives at least a tenth of the ions' permittivity along it, or else the one that gives most. Where several give about a tenth, a slight change in the forces can change which that is. Even with no strain, a film's plane can split equal vibrations, and so their share. A negative frequency is an imaginary one. A polar distortion is one that allows a polarisation which the ions on their ideal sites wouldn't, and may be only a dopant's off-centring. Shifts are from the nearest ideal sites, less the anions' mean shift. Their polarisation has no part from the electrons, and includes that of the atoms that move around a dopant or vacancy, which isn't ferroelectricity. Space groups hold within 0.012 Å, and coordinations are Hoppe's effective ones. A cell's framework is the bonds of the cations on Ti's sites, up to 1.3 times each one's mean length. The cell counts as its phase while it keeps most of the ideal framework's bonds, gains few others, and keeps roughly its shape, so it may be tilted, distorted, or rebuilt around a dopant.", "known_errors": ["Against measurements, where the first method is judged by marks that were set beforehand. In these checks alone, a cell with any polar distortion counts as having a 1/ε of 0, since none of the measured crystals is ferroelectric.", "1/ε of rutile, anatase, SnO₂ and GeO₂ at room temperature, in r²SCAN+rVV10, PBEsol and the LDA: 7 values are off by a mean 27%, 31% and 21%, or with signs −23%, −31% and −19% (mark 20%). That misses.", "1/ε of rutile, titanates and BaZrO₃ under 50 K, in r²SCAN+rVV10, PBEsol and the LDA: 6 values are off by a mean 32%, 49% and 31%, or with signs −27%, −49% and −2.7% (mark 20%). That misses.", "1/ε between undoped oxides or their axes, in r²SCAN+rVV10, PBEsol and the LDA: 20 changes are off by 23%, 24% and 26% of their mean size (mark 50%); the sign is right in 20, 20 and 20 of 20 (mark 80%). That passes. Scored again afterwards, with each polar cell's own permittivity: 20 changes are off by 24%, 26% and 26% of their mean size; the sign is right in 20, 19 and 20 of 20.", "1/ε with doping or alloying, in rutile, perovskites and MgO, where Al in rutile has only a sign, in r²SCAN+rVV10, PBEsol and the LDA: 7 changes are off by 132%, 122% and 136% of their mean size (mark 50%); the sign is right in 8, 5 and 7 of 10 (mark 80%). That misses. Scored again afterwards, with each polar cell's own permittivity: 7 changes are off by 62%, 72% and 63% of their mean size; the sign is right in 8, 6 and 7 of 10.", "Anatase's soft mode under strain, with no measurement on strained rutile, in r²SCAN+rVV10, PBEsol and the LDA: 3 changes are off by 113%, 121% and 62% of their mean size (mark 50%); the sign is right in 3, 3 and 3 of 3 (mark 100%). That misses.", "SrTiO₃'s permittivity between ±1 MV/cm at room temperature, from a fit that is probably extrapolated, and which of two directions in rutile a field lowers more, in r²SCAN+rVV10, PBEsol and the LDA: 1 value is off by 39%, 54% and 17%, or with signs 39%, 54% and 17% (mark 30%); the sign is right in 1, 1 and 1 of 1 (mark 100%). That misses.", "Undoped oxides' soft modes at room temperature, in r²SCAN+rVV10, PBEsol and the LDA: 11 values are off by a mean 17%, 27% and 15%, or with signs −14%, −27% and −9% (mark 15%). That misses.", "Lattice constants from rutile to RuO₂, IrO₂ and SnO₂, in r²SCAN+rVV10, PBEsol and the LDA: 6 changes are off by 10%, 17% and 16% of their mean size (mark 20%); the sign is right in 6, 6 and 6 of 6 (mark 100%). That passes.", "Undoped oxides' lattice constants at room temperature, in r²SCAN+rVV10, PBEsol and the LDA: 12 values are off by a mean 0.2%, 0.3% and 1.2%, or with signs −0.2%, −0.3% and −1.2% (mark 0.5%). That passes.", "Undoped oxides' optical permittivity, which for the first method is PBEsol's on its structure, in r²SCAN+rVV10, PBEsol and the LDA: 7 values are off by a mean 15%, 16% and 15%, or with signs 15%, 16% and 15% (mark 10%). That misses.", "Undoped oxides' gaps, mostly optical ones, in HSE06, the dielectric-dependent hybrid, r²SCAN+rVV10, PBEsol and the LDA: 18 values are off by a mean 8%, 6%, 29%, 42% and 40%, or with signs −2.6%, 3.0%, −29%, −42% and −40% (mark 10%); 11 changes are off by 38%, 20%, 38%, 48% and 43% of their mean size (mark 50%); the sign is right in 10, 11, 10, 9 and 10 of 11 (mark 80%). That passes.", "Undoped rutile TiO₂ is much too soft here. Its permittivity in r²SCAN+rVV10 is about 270 along a and 440 along c, against a measured 90 and 167 at room temperature, and 115 and 251 at 4 K (Samara and Peercy). So it probably turns polar too readily with strain or dopants. In PBEsol even the stress-free crystal distorts, by its vibration at (½, ½, ¼), which the real one doesn't.", "A ferroelectric cell's permittivity is that of one frozen domain. So a dopant or strain that makes it more polar can lower it here, and yet raise it at room temperature, by bringing the Curie point nearer. No such permittivity has a check against measurements.", "A finer k-mesh moved a soft mode's force constant by up to 0.1 eV/Å² in rutile, anatase and SrTiO₃, which is about 3% of a permittivity of 100, and 30% of one of 1,000. Equivalent axes can differ by as much. Four cases were repeated whole on finer meshes, which moved their gaps by under 1%.", "In the first 63 repeats in Quantum ESPRESSO, with other potentials, PBEsol's 1/ε differed by a median 3%. Soft crystals differed more: KTaO₃'s permittivity was about 330 here and 2,500 there, and BaO's 109 and 75.", "A doped cell is one arrangement, and not an average over them. So the arrangement, and the cell's shape, can decide the sign of a change, and of a trend with the share.", "The learned potential slightly favours polar forms. Of the first 135 cells that were searched again from another seed, two ended lower, by 1 and 4 meV per formula unit. "], "doubts": ["Some of these results are doubtful; see the notes after them."], "static_permittivity_normal_to_the_film": {"r²SCAN+rVV10": 94.5, "PBEsol": 118, "LDA": 145}, "static_permittivity_along_a_b_c": {"r²SCAN+rVV10": [86.5, 86.5, 94.5], "PBEsol": [98.9, 98.9, 118], "LDA": [122, 122, 145]}, "mean_static_permittivity": {"r²SCAN+rVV10": 89.2, "PBEsol": 105, "LDA": 130}, "principal_static_permittivities": {"r²SCAN+rVV10": [69.3, 94.5, 104], "PBEsol": [70.2, 118, 128], "LDA": [62.5, 145, 181]}, "optical_permittivity_along_a_b_c": {"PBEsol on the r²SCAN+rVV10 structure": [6.33, 6.33, 7.92], "PBEsol": [6.25, 6.25, 7.87], "LDA": [6.49, 6.49, 8.05]}, "normal to the film": {"static_permittivity's_numerical_range": {"r²SCAN+rVV10": [92.3, 96.9], "PBEsol": [114, 122], "LDA": [139, 151]}, "permittivity_between_fields_of_±1_MV_per_cm": {"r²SCAN+rVV10": 93.9, "PBEsol": 116, "LDA": 140}, "polarisation_gained_in_each_field_uC_per_cm2": {"r²SCAN+rVV10": [8.22, 8.22], "PBEsol": [10.2, 10.2], "LDA": [12.34, 12.34]}, "energy_stored_in_each_field_J_per_cm3": {"r²SCAN+rVV10": [4.09, 4.09], "PBEsol": [5.05, 5.05], "LDA": [5.96, 5.96]}}, "soft_mode_along_a_b_c_per_cm": {"r²SCAN+rVV10": [91, 91, 142], "PBEsol": [87, 87, 119], "LDA": [50, 50, 117]}, "its_share_of_the_ions'_permittivity": {"r²SCAN+rVV10": [0.11, 0.11, 0.24], "PBEsol": [0.13, 0.13, 0.22], "LDA": [0.15, 0.15, 0.33]}, "the_cell's_lowest_and_highest_optical_vibration_per_cm": {"PBEsol": [63, 790]}, "gap_eV": {"r²SCAN+rVV10": 2.35, "PBEsol": 2.0, "LDA": 1.87, "HSE06": 3.55, "dielectric-dependent hybrid": 3.33}, "dielectric-dependent_hybrid's_share_of_exact_exchange": 0.146, "space_group": {"r²SCAN+rVV10": "C2, with a polar distortion", "PBEsol": "C2, with a polar distortion", "LDA": "C2, with a polar distortion"}, "a_b_c_A": {"r²SCAN+rVV10": [4.63, 4.63, 2.891], "PBEsol": [4.642, 4.642, 2.884], "LDA": [4.596, 4.596, 2.862]}, "angles_deg": {"r²SCAN+rVV10": [89.8, 89.8, 89.8], "PBEsol": [89.8, 89.8, 89.7], "LDA": [89.9, 89.9, 89.9]}, "volume_per_formula_unit_A3": {"r²SCAN+rVV10": 30.99, "PBEsol": 31.06, "LDA": 30.23}, "mean_polar_shift_of_Ti_along_a_b_c_A": {"r²SCAN+rVV10": [0.004, -0.004, 0.0], "PBEsol": [0.002, -0.002, 0.0], "LDA": [0.001, -0.001, 0.0]}, "polarisation_of_the_ions'_shifts_by_formal_charges_uC_per_cm2": {"r²SCAN+rVV10": 6.0, "PBEsol": 5.0, "LDA": 2.0}, "as_a_film": {"normal_along_a_b_c": [0.0, 0.0, 1.0], "mean_stress_in_the_plane_GPa": {"r²SCAN+rVV10": 5.0, "PBEsol": 4.7, "LDA": 6.6}, "energy_over_the_stress-free_cell_meV_per_formula_unit": {"r²SCAN+rVV10": 23.0, "PBEsol": 21.3, "LDA": 26.4}}, "what_explains_them_in_r²SCAN+rVV10": {"by_element": {"Ti": {"mean_bond_A": 1.946, "shortest_bond_A": 1.857, "coordination": 5.6, "largest_shift_A": 0.18, "mean_PBEsol_born_charge_along_a_b_c_e": [5.53, 5.53, 7.2]}, "Si": {"mean_bond_A": 1.773, "shortest_bond_A": 1.751, "coordination": 5.2, "largest_shift_A": 0.19, "mean_PBEsol_born_charge_along_a_b_c_e": [4.51, 4.51, 5.42]}, "O": {"largest_shift_A": 0.18, "mean_PBEsol_born_charge_along_a_b_c_e": [-2.7, -2.7, -3.49]}}, "framework's_bonds": {"ideal": 48, "lost": 0, "new": 0}, "valence_edge": {"over_the_mean_potential_at_the_oxygen_cores_eV": 122.77, "elements'_shares": {"O": 0.96}}, "conduction_edge": {"over_the_mean_potential_at_the_oxygen_cores_eV": 125.12, "elements'_shares": {"Ti": 0.93, "O": 0.07}}}, "changes": {"from": "rutile TiO₂ with 1 Si for Ti in 8 formula units, as a (001) film at 0% biaxial strain", "1000 over the static permittivity normal to the film": {"r²SCAN+rVV10": 2.2, "PBEsol": 1.8, "LDA": -1.3, "methods_agree_on_the_sign": "no"}, "1000 over the mean static permittivity": {"r²SCAN+rVV10": 0.8, "PBEsol": 0.3, "LDA": -2.9, "methods_agree_on_the_sign": "no"}, "the permittivity between fields of ±1 MV/cm normal to the film": {"r²SCAN+rVV10": -21.1, "PBEsol": -21.0, "LDA": 22.0, "methods_agree_on_the_sign": "no"}, "the gap, in eV": {"r²SCAN+rVV10": 0.13, "PBEsol": 0.14, "LDA": 0.06, "HSE06": 0.12, "dielectric-dependent hybrid": 0.19, "methods_agree_on_the_sign": "yes"}}, "r²SCAN+rVV10_structure": {"cell_A": [[4.639, 4.639, 0.007], [4.621, -4.621, 0.0], [-4.645, -0.024, -5.786]], "fractional_positions": {"Ti": "0.3474 0.8729 0.7443; 0.9026 0.3785 0.7557; 0.2656 0.2558 0.4988; 0.6250 0.1174 0.2500; 0.9844 0.0070 0.0012; 0.7205 0.7430 0.4962; 0.5295 0.4967 0.0038", "Si": "0.1250 0.6525 0.2500", "O": "0.3774 0.1810 0.7549; 0.3765 0.5697 0.7528; 0.0569 0.7382 0.4735; 0.4220 0.7390 0.4746; 0.1250 0.3167 0.2500; 0.1250 0.9203 0.2500; 0.1931 0.5147 0.0265; 0.8735 0.0669 0.7472; 0.8726 0.6761 0.7451; 0.5604 0.2510 0.5055; 0.9481 0.2489 0.5019; 0.6250 0.4266 0.2500; 0.3019 0.9970 0.9981; 0.6896 0.9956 0.9945; 0.6250 0.8201 0.2500; 0.8280 0.5144 0.0254"}}, "notes_on_the_results": {"doubts": ["The functionals differ more than twofold on the polarisation of its ions' shifts, so their static permittivities are for different states.", "In r²SCAN+rVV10, PBEsol and the LDA the cell is polar, so its permittivity may be a frozen ferroelectric's, and far from that at room temperature."]}, "run_times": ["a search with the learned potential PET-MAD, 2 runs (24 atoms): 63 to 70 s each on 16 vCPUs (Intel Xeon).", "PBEsol relaxation in VASP, 6 runs (24 atoms): 188 to 534 s each on 16 vCPUs (AMD EPYC).", "PBEsol forces on displaced atoms in VASP, 11 runs (24 atoms): 453 to 1,229 s each on 16 vCPUs (AMD EPYC, Intel Xeon).", "r²SCAN+rVV10 relaxation in VASP, 2 runs (24 atoms): 950 to 1,055 s each on 16 vCPUs (AMD EPYC).", "PBEsol permittivity and Born charges by perturbation theory in VASP, 3 runs (24 atoms): 1,187 to 1,343 s each on 16 vCPUs (AMD EPYC, Intel Xeon).", "r²SCAN+rVV10 forces on displaced atoms in VASP, 11 runs (24 atoms): 412 to 1,960 s each on 16 vCPUs (AMD EPYC, Intel Xeon).", "r²SCAN+rVV10 relaxation under constant forces in VASP (24 atoms): 1,423 s on 16 vCPUs (AMD EPYC).", "r²SCAN+rVV10 levels on a fine mesh in VASP (24 atoms): 582 s on 16 vCPUs (AMD EPYC).", "PBEsol relaxation under constant forces in VASP (24 atoms): 242 s on 16 vCPUs (AMD EPYC).", "PBEsol levels on a fine mesh in VASP, 3 runs (24 atoms): 146 to 316 s each on 16 vCPUs (AMD EPYC, Intel Xeon).", "LDA relaxation in VASP, 2 runs (24 atoms): 269 to 439 s each on 16 vCPUs (AMD EPYC, Intel Xeon).", "LDA forces on displaced atoms in VASP, 6 runs (24 atoms): 231 to 874 s each on 16 vCPUs (AMD EPYC, Intel Xeon).", "LDA permittivity and Born charges by perturbation theory in VASP (24 atoms): 863 s on 16 vCPUs (Intel Xeon).", "LDA relaxation under constant forces in VASP (24 atoms): 475 s on 16 vCPUs (AMD EPYC).", "LDA levels on a fine mesh in VASP (24 atoms): 252 s on 16 vCPUs (AMD EPYC).", "HSE06 single point in VASP, 2 runs (24 atoms): 556 to 583 s each on 32 vCPUs (AMD EPYC, Intel Xeon).", "dielectric-dependent hybrid single point in VASP (24 atoms): 471 s on 32 vCPUs (AMD EPYC)."]}